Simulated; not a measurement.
{"formula": "Cs3Cr2Cl9", "space_group": "P6_3/mmc", "property": "surface energy and band edges", "of": {"face": "(1 0 -1 1)", "termination": "Cl, with Cs at 0.83 Å beneath it as cut"}, "method": {"name": "r²SCAN+U+rVV10 (U = 1 eV on Cr) on a slab, with HSE06 for the band edges that are marked so", "program": "dft", "known_error": "Magnets with a gap are untested, and on ten faces of other crystals ionisation energies were on average 0.8 eV too low in r²SCAN and 0.4 eV off in HSE06, and up to 1.7 and 1.1 too low. No slab in those tests had a U."}, "notes": ["The slab was started in the crystal's magnetic order, and no other was tried at the face.", "The band edges are the crystal's own, and leave out the face's states in the gap.", "The moments are sizes, for each element's outermost atoms, however deep those lie. Each is within a sphere whose radius is about 0.4 of its atom's shortest bond, so a change in that bond at the face changes the value by that alone.", "The cut isn't flat, but goes round some atoms.", "The cut breaks 19.3 Cs–Cl (3.57 to 3.81 Å) bonds per nm², for the two new faces together.", "With a U, the d or f electrons at a face may have several states, and no other was sought.", "The slab is bare and stoichiometric. A learned potential (PET-OMat) chose its cut and starting positions, from which r²SCAN+U+rVV10 relaxed it, with its middle held. A reconstruction may have been missed.", "The remaining notes are on the crystal's structure and ground state.", "In our tests on five chlorides and bromides, the gap in r²SCAN with a U was up to 1.5 eV too narrow.", "r²SCAN+U+rVV10 can choose the wrong magnetic order, or give one to a crystal that really has none."], "values": {"surface_energy_J_per_m2": 0.26, "ionisation_energy_eV": 6.56, "electron_affinity_eV": 3.71, "ionisation_energy_hse06_eV": 7.31, "electron_affinity_hse06_eV": 3.22, "gap_at_face_eV": 2.19, "filled_surface_states_above_valence_top_eV": 0.41, "empty_surface_states_below_conduction_bottom_eV": 0.25, "tensile_surface_stress_averaged_over_directions_N_per_m": 0.0, "outer_atoms_move_out_from_slab_middle_A": {"Cl": -0.03}, "moment_within_spheres_of_topmost_atoms_μB": {"Cr": 2.67}, "their_moment_within_spheres_in_the_crystal_μB": {"Cr": 2.68}}, "structure": {"cell": {"a": 7.155, "c": 17.73}, "sites": [["Cs", "2b", 0, 0, 0.25], ["Cs", "4f", "1/3", "2/3", 0.0771], ["Cr", "4f", "1/3", "2/3", 0.661], ["Cl", "6h", 0.5159, 0.0318, 0.25], ["Cl", "12k", 0.1776, 0.3552, 0.5914]], "relaxed_in": "r²SCAN+U+rVV10 (U = 1 eV on Cr)", "starting_structure": "a measured one from the Crystallography Open Database", "slab": {"atoms": 168, "thickness_A": 17.6, "surface_cell": {"a": 14.31, "b": 19.12, "gamma": 79.2}}}, "ground_state": {"method": "r²SCAN+U+rVV10", "program": "dft", "energy_above_hull_meV_per_atom": 0, "magnetic_order": "antiferromagnetic"}, "run_times": {"this_property": ["The learned potential PET-OMat, first guess at the structure, which DFT may not use (56 atoms): 15 s on 4 vCPUs (AMD EPYC).", "The learned potential PET-OMat, screening and relaxations of candidate slabs, 5 runs: from 8 s (at most 96 atoms) to 6.4 min (at most 200 atoms, 8 faces) on 16 vCPUs, summing to 11 min.", "r²SCAN+U+rVV10 relaxation in a fixed cell, 5 runs (spin-polarised, cell with vacuum): from 27 s (56 atoms, 3 k-points, 4 steps) to 4.6 min (112 atoms, 6 k-points, 2 steps) on 16 vCPUs, summing to 12 min.", "r²SCAN+U+rVV10 relaxation in a fixed cell (168 atoms, 2 k-points, spin-polarised, cell with vacuum, 6 steps): 6.5 min on 32 vCPUs (Intel Xeon).", "r²SCAN+U+rVV10 single point, 12 runs (spin-polarised): from 9 s (56 atoms, 2 k-points, cell with vacuum) to 7.0 min (168 atoms, 4 k-points, cell with vacuum) on 16 vCPUs, summing to 23 min.", "r²SCAN+U+rVV10 single point with band energies, 3 runs (6 k-points, spin-polarised): from 16 s (56 atoms, bands at 1 k-point) to 12 min (112 atoms, bands at 14 k-points, cell with vacuum) on 16 vCPUs, summing to 16 min.", "r²SCAN+U+rVV10 single point with band energies (168 atoms, 4 k-points, bands at 10 k-points, spin-polarised, cell with vacuum): 11 min on 32 vCPUs (Intel Xeon).", "HSE06 single point with band energies (56 atoms, 4 k-points, bands at 2 k-points, spin-polarised): 1.7 min on 32 vCPUs (AMD EPYC).", "HSE06 single point, 3 runs (spin-polarised, cell with vacuum): from 93 s (56 atoms, 2 k-points) to 9.2 min (112 atoms, 1 k-point) on 16 vCPUs, summing to 14 min.", "Together these used 31 vCPU-hours.", "These runs were for 3 cuts of its faces together."]}}